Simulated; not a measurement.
{"formula": "C10H4N2S2", "space_group": "P-1", "property": "electric field gradients and quadrupole couplings", "method": {"name": "r²SCAN+rVV10", "program": "dft", "known_error": "In our tests on 74 crystals, 83 quadrupole couplings of various elements lay typically 10% from the measured ones, and within 25% four times in five, though small ones can be far off."}, "notes": ["The gradients are for atoms at rest. Vzz is the tensor's principal value of largest size. A coupling is the size of eQVzz/h, for the isotope's tabulated quadrupole moment Q (Stone, IAEA, INDC(NDS)-0833, 2021). A site's number counts its element's sites in the structure's order.", "Our tests had no ²H, and no ¹⁴N in a molecule. Where water or a CH₃, NH₃ or NH₄ group turns, a measured coupling is an average, and can be far smaller."], "caution": "The crystal's structure or ground state is in some doubt; see the notes after the results.", "values": {"sites": {"C1": {"Vzz_1e21_V_per_m2": -2.15, "asymmetry": 0.22}, "C2": {"Vzz_1e21_V_per_m2": 2.83, "asymmetry": 0.48}, "C3": {"Vzz_1e21_V_per_m2": 2.25, "asymmetry": 0.44}, "C4": {"Vzz_1e21_V_per_m2": 1.79, "asymmetry": 0.15}, "C5": {"Vzz_1e21_V_per_m2": -3.38, "asymmetry": 0.05}, "H1": {"Vzz_1e21_V_per_m2": 2.81, "asymmetry": 0.06, "isotope": "2H", "quadrupole_coupling_size_MHz": 0.194, "highest_NQR_line_MHz": 0.149}, "H2": {"Vzz_1e21_V_per_m2": 2.76, "asymmetry": 0.08, "isotope": "2H", "quadrupole_coupling_size_MHz": 0.19, "highest_NQR_line_MHz": 0.147}, "N": {"Vzz_1e21_V_per_m2": -7.61, "asymmetry": 0.33, "Vzz_axis": "towards a neighbouring C", "isotope": "14N", "quadrupole_coupling_size_MHz": 3.76, "highest_NQR_line_MHz": 3.13}, "S": {"Vzz_1e21_V_per_m2": 17.4, "asymmetry": 0.65, "isotope": "33S", "quadrupole_coupling_size_MHz": 29.3, "highest_NQR_line_MHz": 15.6}}}, "structure": {"cell": {"a": 3.738, "b": 7.371, "c": 8.069, "alpha": 87.48, "beta": 84.72, "gamma": 82.84}, "sites": [["C", "2i", 0.0163, 0.4379, 0.4329], ["C", "2i", 0.0196, 0.6825, 0.8259], ["C", "2i", 0.0931, 0.5294, 0.7263], ["C", "2i", 0.1467, 0.1668, 0.2577], ["C", "2i", 0.2598, 0.9917, 0.1977], ["H", "2i", 0.0872, 0.6875, 0.9529], ["H", "2i", 0.2264, 0.3985, 0.7681], ["N", "2i", 0.3566, 0.8453, 0.1517], ["S", "2i", 0.2099, 0.2149, 0.4598]], "relaxed_in": "r²SCAN+rVV10", "starting_structure": "a measured one from the Crystallography Open Database"}, "ground_state": {"method": "r²SCAN+rVV10", "program": "dft", "energy_above_hull_meV_per_atom": 333, "magnetic_order": "none"}, "notes_on_the_results": {"notes": ["By Löwdin's projections, N's p orbital along the axis of Vzz holds 1.48 electrons, and the two across it 1.12 each on average. These counts move charge from anions to cations, so they compare only between sites with like neighbours, and to about 0.03 electron. In our tests such counts followed large changes of a gradient, but not always those of about 10%.", "The remaining notes are on the crystal's structure and ground state.", "In our tests on crystals of molecules, so narrow a gap in r²SCAN+rVV10 was typically 25 to 40% narrower than HSE06's, which may itself be too narrow."]}, "run_times": {"this_property": ["r²SCAN+rVV10 single point with electric field gradients (18 atoms, 192 k-points): 9 s on 16 vCPUs (AMD EPYC).", "r²SCAN+rVV10 single point (18 atoms, 192 k-points): 13 s on 16 vCPUs (AMD EPYC).", "Together these used 5.9 vCPU-minutes."]}}